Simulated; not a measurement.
{"formula": "Fe6RhPd12", "space_group": "R-3", "property": "Bader charges", "method": {"name": "r²SCAN, with Bader's analysis of the density", "program": "our DFT code", "known_error": "In our tests on over 100 crystals, our DFT code's and VASP's mean charges of an element differed by 0.01 e in the median, and by about 0.3 e at most, in perchlorates, where our DFT code's match a calculation with all the electrons."}, "notes": ["Sites are numbered by element in the order of the structure's list, and are given only where an element's atoms differ by 0.05 e or more.", "A Bader charge is not an oxidation state: in a salt it's usually smaller, and in an alloy it also counts how the atoms share the space.", "Our own script averages the atoms' charges, and gives any maximum of the density on a bond between two like atoms of a non-metal or metalloid to those atoms.", "Electrons between the atoms, as in an electride, count as an atom's unless the density has a maximum there.", "The remaining notes are on the crystal's structure and ground state.", "r²SCAN puts the magnetic metals Cr, Fe and Co too low in energy beside many of their compounds, so one that has been made can seem unstable, most of all where that element is among its competing phases.", "r²SCAN can give a metal moments that are too large, or that the real one lacks, and can choose the wrong order."], "caution": "The crystal's structure or ground state is in some doubt; see the notes after the results.", "structure": {"cell": {"a": 11.871, "c": 6.628}, "sites": [["Fe", "18f", 0.0291, 0.2777, 0.3376], ["Rh", "3a", 0, 0, 0], ["Pd", "18f", 0.0083, 0.1403, 0.6633], ["Pd", "18f", 0.0669, 0.5582, 0.6721]], "relaxed_in": "r²SCAN", "starting_structure": "a calculated one from the Alexandria database"}, "values": {"mean_charges_e": {"Fe": 0.67, "Rh": 0.03, "Pd": -0.34}, "charges_of_unlike_sites_e": {"Pd1": -0.31, "Pd2": -0.37}, "mean_basin_volumes_Å3": {"Fe": 11.1, "Rh": 15.0, "Pd": 15.7}}, "ground_state": {"method": "r²SCAN", "program": "our DFT code", "energy_above_hull_meV_per_atom": 66, "magnetic_order": "ferromagnetic"}, "notes_on_the_results": {"notes": ["The remaining notes are on the crystal's structure and ground state.", "The ground state leaves out spin–orbit coupling, which is strong on Rh, and can change or remove the moments, and with them the order and any gap."]}, "run_times": {"this_property": ["Our DFT code, r²SCAN single point with Bader charges (19 atoms, 392 k-points, spin-polarised): 2.3 min on 16 vCPUs (Intel Xeon)."]}}